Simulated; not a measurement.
{"formula": "Na2SrCeO4", "space_group": "P2/m", "property": "spin–orbit splittings at the band edges", "method": {"name": "r²SCAN with spin–orbit coupling", "program": "dft", "known_error": "In our tests on 11 semiconductors with no atom heavier than tellurium, r²SCAN's split-off energies were typically 5% under the measured ones (in Carrier and Wei, arXiv:cond-mat/0403409), while its gaps are usually too narrow, and its spin splittings have had only one test against measurement (Sakano et al., arXiv:1205.3005)."}, "notes": ["The bands, and so the gap, were made self-consistent with spin–orbit coupling, with no atom moved.", "The crystal has an inversion, which with time reversal keeps every level twofold, so no band's spins are split.", "Coordinates of k are in the reciprocal axes of the conventional cell.", "The remaining notes are on the crystal's structure and ground state.", "The gap in r²SCAN is typically 20 to 30% too narrow, by our tests."], "values": {"r²SCAN_gap_without_the_coupling_eV": 2.44, "r²SCAN_gap_with_the_coupling_eV": 2.37, "valence_top_at": "zone-boundary point k = (0.5, 0, 0)", "conduction_bottom_at": "zone-boundary point k = (0.5, 0, −0.5)", "valence_spin_splitting_meV": 0, "valence_spin_splitting_coefficient_α_eV_Å": 0, "conduction_spin_splitting_meV": 0, "conduction_spin_splitting_coefficient_α_eV_Å": 0}, "structure": {"cell": {"a": 5.868, "b": 3.569, "c": 6.191, "beta": 110.7}, "sites": [["Na", "1a", 0, 0, 0], ["Na", "1f", 0, 0.5, 0.5], ["Sr", "1e", 0.5, 0.5, 0], ["Ce", "1g", 0.5, 0, 0.5], ["O", "2m", 0.2853, 0, 0.7246], ["O", "2n", 0.2779, 0.5, 0.2779]], "relaxed_in": "r²SCAN", "starting_structure": "a calculated one from the Alexandria database"}, "ground_state": {"method": "r²SCAN", "program": "dft", "energy_above_hull_meV_per_atom": 30, "magnetic_order": "none"}, "notes_on_the_results": {"notes": ["Without the coupling, neither edge is a threefold level that lies clear of the other bands, so no split-off energy is given."]}, "run_times": {"this_property": ["r²SCAN+SOC single point with band energies (8 atoms, 80 k-points, with a search for the band edges over many further k-points): 6 s on 16 vCPUs (Intel Xeon)."]}}